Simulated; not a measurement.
{"formula": "Ca3Al2Si3O12", "space_group": "Ia-3d", "property": "the elastic constants, and the bulk, shear and Young's moduli", "method": {"name": "small strains, starting from the crystal as relaxed in LAK", "program": "VASP 6.6.1", "run_in": "LAK", "as_run": ["VASP strained the relaxed crystal, in LAK."], "in_general": "The cell is strained slightly along each independent direction, its atoms are relaxed, and the elastic constants are read from the stresses, in the ground state's own method and magnetic order. The moduli are Hill's means for a dense polycrystal at 0 K. They say how a perfect crystal gives at first, and nothing of when it yields or breaks. Our DFT code, VASP or ABINIT gives the forces and stresses, and our own scripts fit the constants to them. Outside our DFT code they also relax the atoms, and they correct VASP's stress for its cutoff."}, "notes": ["VASP strained the relaxed crystal, in LAK."], "structure": {"cell": {"a": 11.881}, "sites": [["Ca", "24c", 0.125, 0, 0.25], ["Al", "16a", 0, 0, 0], ["Si", "24d", 0.375, 0, 0.25], ["O", "96h", 0.0385, 0.0447, 0.6514]], "relaxed_in": "LAK", "starting_structure": "a measured one from the Crystallography Open Database"}, "values": {"bulk_modulus_in_GPa": 174, "shear_modulus_in_GPa": 111, "Young's_modulus_in_GPa": 274}, "notes_on_the_results": {"notes": ["Elastic constants in GPa (atoms relaxed under strains of about 1%): C₁₁ = 331, C₁₂ = 95.3, C₄₄ = 106.", "A polycrystal, by Hill's mean: bulk modulus 174 GPa, shear modulus 111 GPa, Young's modulus 274 GPa, Poisson's ratio 0.24."]}, "run_times": {"this_calculation": ["The learned potential PET-OMat, finite-difference Hessian to precondition DFT's relaxation, 2 runs (80 atoms): 21 s each on 4 vCPUs (Intel Xeon).", "VASP, LAK relaxation in a fixed cell for the elastic constants, 2 runs (80 atoms, 3×3×3 k-mesh, 3 steps): 29 to 31 min each on 32 vCPUs.", "Together these used 32 vCPU-hours."]}}